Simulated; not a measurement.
{"formula": "Ba3Ge2As4", "space_group": "C2/c", "property": "refractive index and optical absorption", "method": {"name": "r²SCAN+rVV10 by independent particles, moved to HSE06's gap, without excitons, local fields, phonons or spin–orbit coupling", "program": "dft", "known_error": "In our tests on 54 crystals with direct gaps over 1.2 eV, it missed the refractive index measured below the gap by 3% on average, while Abbe numbers were about a quarter too high, and absorption near the edge was often only half the measured."}, "notes": ["The onsets share the error of HSE06's gap. In our tests on 150 semiconductors to which it gave 1 to 4 eV, HSE06 missed the measured gap by 0.3 eV on average, and was up to about 1 eV too narrow in ionic ones."], "caution": "The crystal's structure or ground state is in some doubt; see the notes after the results.", "structure": {"cell": {"a": 9.673, "b": 17.657, "c": 7.741, "beta": 122.19}, "sites": [["Ba", "4e", 0, 0.0585, 0.25], ["Ba", "4e", 0, 0.566, 0.25], ["Ba", "4e", 0, 0.8115, 0.25], ["Ge", "8f", 0.1519, 0.3212, 0.3439], ["As", "8f", 0.2449, 0.4324, 0.2529], ["As", "8f", 0.2451, 0.1974, 0.2858]], "relaxed_in": "r²SCAN+rVV10", "starting_structure": "a calculated one from the Open Quantum Materials Database"}, "values": {"refractive_index_at_long_wavelengths": 3.12, "electronic_permittivity": 9.75, "refractive_index_at_589_nm": 3.85, "refractive_index_at_589_nm_by_polarisation": {"at 8° from c": 3.64, "along b": 3.67, "nearly perpendicular to the bc plane": 4.22}, "birefringence_at_long_wavelengths": 0.173, "birefringence_at_589_nm": 0.584, "abbe_number": null, "onset_of_direct_absorption_at_1_per_μm_eV": 1.47, "onset_above_band_gap_eV": 0.28, "onset_of_direct_absorption_at_10_per_μm_eV": 1.8, "direct_absorption_at_589_nm_per_μm": 16, "efficiency_of_an_ideal_solar_cell_0.5_μm_thick_by_direct_absorption_percent": 24.8}, "ground_state": {"method": "r²SCAN+rVV10", "program": "dft", "energy_above_hull_meV_per_atom": 0, "magnetic_order": "none"}, "notes_on_the_results": {"notes": ["Every transition is moved up by 0.33 eV, which makes the least direct gap 1.18 eV, as in HSE06. That is also its band gap.", "The transition across r²SCAN+rVV10's least direct gap, at Γ, is forbidden or nearly so: its Kane energy 2|p|²/m is under 0.01 eV. The first transition at that point whose mean Kane energy is 1 eV or more lies 0.42 eV higher.", "The polarisations' onsets lie close together: their spread, from where one reaches 1 per μm to where all do, is 0.03 eV.", "Up to 8 eV, the mean ε₂, smoothed by 0.1 eV, has peaks of 8.6 at 2.3 eV and 11 at 4.4 eV.", "Light of 589 nm lies above the direct gap, so the index there is the real part of a complex one, which we haven't tested and which can change fast with the wavelength. The mean index doesn't rise from 656 nm to 486, where it is 3.73 and 3.33, so it has no Abbe number.", "Sunlight (AM1.5G) offers 40.8 mA/cm² above the band gap of 1.18 eV, of which a film 500 nm thick on a mirror, with no reflection at its front, absorbs 30.5. With only the radiative loss of a perfect absorber with that gap, a film's efficiency would be 24.8%.", "The remaining notes are on the crystal's structure and ground state.", "At its size, the gap in r²SCAN+rVV10 is typically 20 to 40% too narrow, by our tests, and can be under half the real one."]}, "run_times": {"this_property": ["HSE06 single point with band energies (18 atoms, 36 k-points, bands at 8 k-points): 73 s on 32 vCPUs (Intel Xeon).", "r²SCAN+rVV10 single point with independent-particle optics (18 atoms, 60 k-points, 246 bands, k·p interpolation between the k-points): 93 s on 16 vCPUs (Intel Xeon).", "r²SCAN+rVV10 single point with independent-particle optics (18 atoms, 60 k-points, 1 k-point for the optics, 59 empty bands): 48 s on 16 vCPUs (Intel Xeon).", "Together these used 77 vCPU-minutes."]}}